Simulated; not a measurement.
{"formula": "Hf11Ni4Zn9", "space_group": "Cmmm", "property": "orbital make-up of the electronic states", "method": {"name": "r²SCAN, with Löwdin's projections of the states", "program": "our DFT code", "known_error": "In our tests on 61 crystals, our DFT code and VASP agreed within 0.05 eV on a centre and 1 point on a share nine times in ten, but another choice of orbitals often changes a share by 10 to 60% of itself, and typically moves a centre by 0.1 eV, or by 0.3 for an early metal's d and 0.7 for a metal's p."}, "notes": ["Our DFT code projects the states on free atoms' orbitals, made orthogonal by Löwdin's method, and our own script averages over energy, so counts and shares are approximate.", "A shell's centre is the mean energy of the middle 80% of its filled states, over all its element's atoms, and its marks are the means around their 10% and 90% points. Its count includes its share of the bonds, so a formally empty shell has one too.", "In our tests against measurement (in arXiv:1505.05245 and arXiv:2007.11150), r²SCAN put the d states of Zn and Cd 1.6 to 3.2 eV too high.", "Energies are from the Fermi level, and states are counted down to −12 eV, or −17 for Hf 5d and Zn 3d. A shell may have gaps between its marks, so its centre is a mean and needn't be a level. Weight in a distant band can pull a mark far out, and the centre too.", "Densities of states are of both spins, and are converged to about 5%, except beside narrow peaks and in dips. Those at the Fermi level are averaged over about 0.1 eV, so beside a steep edge they take in its tail.", "The rest of the states lies in shells that aren't named, such as most elements' outer s, or in no orbital, as between the atoms. Most metals' empty p shells aren't projected on, so their neighbours' counts and shares take in part of that weight.", "These states are calculated without spin–orbit coupling, which would split Hf 5d.", "The remaining notes are on the crystal's structure and ground state.", "r²SCAN can give a metal moments that are too large, or that the real one lacks, and can choose the wrong order."], "caution": "The crystal's structure or ground state is in some doubt; see the notes after the results.", "structure": {"cell": {"a": 12.82, "b": 19.447, "c": 3.257}, "sites": [["Hf", "2a", 0, 0, 0], ["Hf", "4g", 0.3014, 0, 0], ["Hf", "4i", 0, 0.1641, 0], ["Hf", "4i", 0, 0.3687, 0], ["Hf", "8p", 0.2393, 0.1703, 0], ["Ni", "8q", 0.1522, 0.3998, 0.5], ["Zn", "2c", 0.5, 0, 0.5], ["Zn", "8q", 0.105, 0.2639, 0.5], ["Zn", "8q", 0.1425, 0.0704, 0.5]], "relaxed_in": "r²SCAN", "starting_structure": "a calculated one from the Alexandria database"}, "values": {"filled_shells": {"Hf 5d": {"electrons_per_atom": 3.4, "centre_eV": -2.24, "lower_mark_eV": -5.4, "upper_mark_eV": -0.4}, "Ni 3d": {"electrons_per_atom": 8.8, "centre_eV": -2.83, "lower_mark_eV": -3.7, "upper_mark_eV": -1.7}, "Zn 3d": {"electrons_per_atom": 9.9, "centre_eV": -7.31, "lower_mark_eV": -7.6, "upper_mark_eV": -7.1}}, "states_at_the_fermi_level_per_eV_per_atom": 0.47, "mean_states_per_eV_per_atom_in_ranges_from_the_fermi_level": {"−1.5 to 0 eV": 0.64, "−0.3 to 0 eV": 0.51, "0 to 0.3 eV": 0.55, "0 to 1.5 eV": 0.58}, "shares_at_the_fermi_level_percent": {"Hf 5d": 68, "Ni 3d": 11, "Zn 3d": 1, "the rest": 20}, "states_at_the_fermi_level_per_eV_per_atom_of_its_element": {"Hf 5d": 0.7, "Ni 3d": 0.31, "Zn 3d": 0.014}}, "ground_state": {"method": "r²SCAN", "program": "our DFT code", "energy_above_hull_meV_per_atom": 3, "magnetic_order": "antiferromagnetic", "kind_of_order_is_decided_in_this_method": false}, "notes_on_the_results": {"notes": ["Within 1.5 eV of the Fermi level the density of states, per eV and atom and averaged over about 0.1 eV, is highest (0.75) at −0.85 eV. Within 1.5 eV of the Fermi level it is lowest (0.47) at the Fermi level.", "The remaining notes are on the crystal's structure and ground state.", "The magnetic order is undecided, since the lowest states are too close to rank with confidence."]}, "run_times": {"this_property": ["Our DFT code, r²SCAN single point with density of states (48 atoms, 99 k-points, 360-point k-mesh for the density of states, spin-polarised): 54 min on 16 vCPUs (AMD EPYC)."]}}